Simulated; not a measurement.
{"formula": "La2Ru3Zn", "space_group": "R-3m", "property": "magnetic ground state among collinear orders", "method": {"name": "r²SCAN", "program": "dft", "known_error": "On metals with no moment on V to Ni or in an f shell in our tests, it told rightly whether a magnet has a net moment or is an antiferromagnet in 4 of 7, gave moments to 7 of 18 that have no magnetic order, and made weak magnets' moments several times too large. Its competing phases and elements may have used any of our builds. Put on one zero, their energies agreed within 0.13 meV per atom in nine of ten, but about one magnetic run in fifty ended in another state."}, "notes": ["The moments are spins alone, and a site's is that within a sphere whose radius is about 0.4 of its atom's shortest bond.", "r²SCAN can give a metal moments that are too large, or that the real one lacks, and can choose the wrong order."], "caution": "Some of these results are doubtful; see the notes after them.", "values": {"magnetic_order": "antiferromagnetic", "kind_of_order_is_decided_in_this_method": false, "net_moment_μB_per_formula_unit": 0.0, "site_moments_μB": {"La": [0.04, -0.04], "Ru": [0.78, -0.78]}, "list_of_orders": [{"order": "the ground state's order (spins opposed in none of the Ru–Ru pairs at 2.74 Å, all at 4.67 Å, none at 4.74 Å and all at 5.41 Å)", "energy_meV_per_magnetic_atom": -2.4}, {"order": "parallel spins", "energy_meV_per_magnetic_atom": 0}, {"order": "spins opposed in none of the Ru–Ru pairs at 2.74 Å, none at 4.67 Å, all at 4.74 Å and 1/3 at 5.41 Å (0.5 μB on only 2/3 of the Ru)", "energy_meV_per_magnetic_atom": 40}, {"order": "spins opposed in 1/3 of the Ru–Ru pairs at 2.74 Å, 2/3 at 4.67 Å, 2/3 at 4.74 Å and 2/3 at 5.41 Å (0.2 to 0.5 μB on Ru)", "energy_meV_per_magnetic_atom": 43}]}, "structure": {"cell": {"a": 5.471, "c": 13.18}, "sites": [["La", "6c", 0, 0, 0.3776], ["Ru", "9d", 0.5, 0, 0.5], ["Zn", "3a", 0, 0, 0]], "relaxed_in": "r²SCAN", "starting_structure": "a calculated one from the Alexandria database"}, "ground_state": {"method": "r²SCAN", "program": "dft", "energy_above_hull_meV_per_atom": 44}, "notes_on_the_results": {"notes": ["By their coarse meshes of k-points, the list's energies can be several meV off.", "The magnetic order is undecided, since the lowest states are too close to rank with confidence. One of them has a net moment of 1.7 μB per formula unit, and the values are for another. Spins are parallel out to 2.74 Å, and opposed in all of the Ru–Ru pairs at 4.67 Å and in none at 4.74 Å. The spins form alternating (001) layers, 4.4 Å apart.", "This is the lowest state found from nine collinear starts. The list's distances and energies, per Ru, are from rougher runs with fewer k-points, on the structure relaxed from parallel spins. With the full k-points, and relaxed only where that promised a gain, this state lies 2.1 meV per Ru below parallel spins. Relaxing this order promised next to no gain, so its structure is the one to which the parallel start relaxed. The list leaves out further states, from +50 up.", "The ground state leaves out spin–orbit coupling, which is strong on Ru, and can change or remove the moments, and with them the order and any gap."]}}